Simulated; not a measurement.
{"formula": "LiIO3", "space_group": "P6_3", "property": "relaxed structure and ground state", "method": {"name": "r²SCAN+D3", "program": "dft", "in_general": "The crystal is relaxed with density functional theory in a plane-wave PAW code, using r²SCAN+D3, with spin. That is r²SCAN, a meta-GGA functional, with the D3(BJ) correction for dispersion forces. DFT starts from a learned potential's guess (PET-MAD or PET-OMat) where that lies near the starting structure, and from the starting structure too where the guess goes far. A few collinear magnetic orders are tried wherever a moment survives, and the relaxation keeps the starting symmetry unless such an order lowers it. All this is at 0 K, for perfectly ordered crystals, without zero-point energy, spin–orbit coupling or a Hubbard U. D3 adds an attraction between pairs of atoms, whose strength goes by their elements and their numbers of neighbours. It is used with Becke–Johnson damping and without its three-body term. D4 has one, but its pair terms differ too, since they depend on charges and have other fitted numbers. In the binding between layers, chains or molecules, that difference outweighed the triples in about half of 38 crystals that we compared. For some elements the pairs' strength can change abruptly with the number of neighbours, which put steps of up to 75 meV per atom in the energies of their measured crystals as we scaled the cells. Such steps turned up with Cr, Mn, Fe, Co, Ni, Ge, Mo, Tc, Ru, Pd, In, Sn, W, Re, Tl and Pb, though seldom with some of them."}, "values": {"volume_Å3_per_atom": 12.97, "density_g_per_cm3": 4.66, "formation_energy_eV_per_atom": -1.04, "band_gap_eV": 4.19, "least_direct_gap_eV": 4.31, "magnetic_order": "none"}, "structure": {"cell": {"a": 5.438, "c": 5.063}, "sites": [["Li", "2a", 0, 0, 0], ["I", "2b", "1/3", "2/3", 0.0693], ["O", "6c", 0.0915, 0.7513, 0.2398]], "relaxed_in": "r²SCAN+D3", "starting_structure": "a measured one from the Crystallography Open Database", "before_relaxation": {"space_group": "P6_3", "cell": {"a": 5.478, "c": 5.17}, "sites": [["Li", "2a", 0, 0, 0], ["I", "2b", "1/3", "2/3", 0.089], ["O", "6c", 0.094, 0.7515, 0.2542]]}}, "measured": ["Measured at an unlisted temperature: a = 5.478 Å and c = 5.170 Å (Acta Crystallographica 21, 841, 1966; COD 2310421). The relaxed volume is 3.5% smaller. In the measured cell, the relaxed fractional coordinates put every atom within 0.07 Å of its measured place."], "notes_on_the_results": {"notes": ["Relaxed LiIO₃: space group P6_3, 10 atoms in the primitive cell, 12.97 Å³ per atom, 4.66 g/cm³", "Neighbours: Li has 6 O (3 at 2.06 and 3 at 2.12 Å) [LiO₆ octahedron, angles 85 to 93°]. I has 3 O at 1.81 Å [IO₃ trigonal pyramid]. O has 1 I at 1.81 Å and 2 Li at 2.06 and 2.12 Å. The shortest Li–Li distance is 2.53 Å.", "Formation energy: −1.040 eV per atom, from bcc Li (space group Im-3m), solid I₂ (space group Cmce) and O₂ molecules.", "Magnetism: no moments survive from a start with parallel spins.", "Band gap (r²SCAN+D3): 4.19 eV, indirect, from a point near k = (0.24, 0.06, 0) to K. The least direct gap is 4.31 eV, at a point near k = (0.33, 0.33, 0.06). Here k is in the reciprocal axes of the conventional cell."]}, "run_times": {"this_calculation": ["r²SCAN+D3 single point, 2 runs (10 atoms): 9 s (392 k-points) and 19 s (5×5×5 k-mesh, spin-polarised) on 4 vCPUs (Intel Xeon).", "r²SCAN+D3 relaxation (10 atoms, 5×5×5 k-mesh, 6 steps): 26 s on 4 vCPUs (Intel Xeon).", "r²SCAN+D3 single point with band energies, 3 runs (10 atoms, 5×5×5 k-mesh): from 10 s (bands at 51 k-points) to 12 s (bands at 74 k-points) on 4 vCPUs (Intel Xeon), summing to 32 s.", "s-dftd3, D3 dispersion energies at several volumes (10 atoms): 1 s on 4 vCPUs (Intel Xeon).", "Together these used 5.8 vCPU-minutes."]}}